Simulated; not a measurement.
{"formula": "Sc7Au2Te2", "space_group": "Imm2", "property": "plasma frequency and Fermi velocity", "method": {"name": "r²SCAN", "program": "The DFT code and BoltzTraP2 26.3.1", "known_error": "In our tests on 28 metals, its plasma frequencies missed the measured ones by 13% in the median and were mostly too high, most of all in the magnets Fe and FeSn, at 1.7 and 2.6 times the measured."}, "notes": ["BoltzTraP2 interpolated the bands from 372 irreducible k-points. The sums over the Fermi surface are at 300 K, without spin–orbit coupling. The plasma frequency is Drude's, unscreened. All electrons are taken to have one mean free path λ, which isn't calculated. Correlations that make electrons heavier are left out."], "caution": "Some of these results are doubtful; see the notes after them.", "values": {"plasma_frequency_eV": 2.32, "rms_fermi_velocity_1e5_m_per_s": 2.55, "resistivity_times_mean_free_path_1e-16_ohm_m2": 24.3, "lowest_plasma_frequency_eV": 0.67, "highest_plasma_frequency_eV": 3.9, "resistivity_times_mean_free_path_along_best_axis_1e-16_ohm_m2": 8.75, "resistivity_times_mean_free_path_along_worst_axis_1e-16_ohm_m2": 254}, "structure": {"cell": {"a": 3.861, "b": 14.425, "c": 9.114}, "sites": [["Sc", "2a", 0, 0, 0], ["Sc", "4d", 0, 0.1274, 0.41], ["Sc", "4d", 0, 0.3161, 0.624], ["Sc", "4d", 0, 0.3583, 0.2628], ["Au", "4d", 0, 0.2366, 0.9299], ["Te", "2a", 0, 0, 0.661], ["Te", "2b", 0, 0.5, 0.7585]], "relaxed_in": "r²SCAN", "starting_structure": "a calculated one, made by putting other elements into a structure from the Materials Project or the Crystallography Open Database and relaxing it with the learned potential PET-OMat"}, "ground_state": {"method": "r²SCAN", "program": "dft", "energy_above_hull_meV_per_atom": 27, "magnetic_order": "none"}, "notes_on_the_results": {"notes": ["The plasma frequency is 3.90 eV along a, 0.75 along c and 0.67 along b, with a root mean square of 2.32. On their own k-mesh, these sums have 0.73 states per eV and atom at the Fermi level.", "The resistivity times λ is 8.75 × 10⁻¹⁶ Ω m² along a, 184 along c and 254 along b, with a harmonic mean of 24.3.", "Its free electrons move almost only along one direction. Such a metal often opens a gap by a Peierls distortion, which needs a larger cell or less symmetry than the relaxation allows."]}, "run_times": {"this_property": ["r²SCAN single point with band energies, 5 runs (11 atoms, 216 k-points): from 15 s (bands at 60 k-points) to 41 s (bands at 320 k-points) on 16 vCPUs (AMD EPYC), summing to 2.4 min.", "BoltzTraP2, band interpolation and Boltzmann transport, 3 runs (11 atoms, 9 bands): from 4 s (60 irreducible k-points) to 5 s (372 irreducible k-points) on 4 vCPUs (AMD EPYC), summing to 14 s.", "Together these used 40 vCPU-minutes."]}}